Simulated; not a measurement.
{"formula": "K4NaNp3O8", "space_group": "R-3m", "property": "magnetic ground state among collinear orders", "method": {"name": "r²SCAN+U (U = 1 eV on Np)", "program": "dft", "known_error": "Our tests don't give its error for the magnetic order of a compound of Np or Pu, and it can choose the wrong order, or give one to a crystal that really has none."}, "notes": ["The moments are spins alone, and a site's is that within a sphere whose radius is about 0.4 of its atom's shortest bond.", "A label such as O2 counts that element's sites, in the structure's order.", "The values with spin–orbit coupling rest on a further run, with no atom moved and the spins started along c. All the others leave it out. A small change in an actinide's spin doesn't show that the coupling matters little.", "The polarisation is averaged over about 0.1 eV.", "The moments on neptunium are the spins alone, without the orbital moment, which opposes the spin and is usually as large or larger. The real moments on neptunium, and their order, may be quite different, or they may vanish.", "The ground state's two gaps alone don't show whether spin–orbit coupling has inverted the bands."], "caution": "Some of these results are doubtful; see the notes after them.", "structure": {"cell": {"a": 7.088, "c": 18.58}, "sites": [["K", "3a", 0, 0, 0], ["K", "9e", 0.5, 0, 0], ["Na", "3b", 0, 0, 0.5], ["Np", "9d", 0.5, 0, 0.5], ["O", "6c", 0, 0, 0.2328], ["O", "18h", 0.1534, 0.8466, 0.104]], "relaxed_in": "r²SCAN+U (U = 1 eV on Np)", "starting_structure": "a calculated one from the Alexandria database"}, "values": {"magnetic_order": "ferromagnetic", "kind_of_order_is_decided_in_this_method": false, "net_moment_μB_per_formula_unit": 10.0, "magnetisation_T": 0.43, "site_moments_μB": {"Np": 2.9, "O2": -0.04}, "spin_polarisation_at_fermi_level_percent": 100, "whole_band_gap_of_the_insulating_spin_eV": 4.63, "with_spin_orbit": {"sizes_of_spin_moments_μB": {"Np": 2.75}, "net_spin_moment_μB_per_formula_unit": 9.59}, "without_it_on_the_same_k_points": {"sizes_of_spin_moments_μB": {"Np": 2.9}, "net_spin_moment_μB_per_formula_unit": 10.0}, "list_of_orders": [{"order": "parallel spins", "energy_meV_per_magnetic_atom": 0}, {"order": "spins opposed in none of the Np–Np pairs at 3.54 Å and all at 6.52 Å", "energy_meV_per_magnetic_atom": 0.1}, {"order": "spins opposed in 1/3 of the Np–Np pairs at 3.54 Å and 1/3 at 6.52 Å", "energy_meV_per_magnetic_atom": 18.2}, {"order": "spins opposed in 1/3 of the Np–Np pairs at 3.54 Å and 5/6 at 6.52 Å", "energy_meV_per_magnetic_atom": 18.3}]}, "ground_state": {"method": "r²SCAN+U", "program": "dft", "energy_above_hull_meV_per_atom": 41}, "notes_on_the_results": {"notes": ["By their coarse meshes of k-points, the list's energies can be several meV off.", "The magnetic order is undecided, since the lowest states are too close to rank with confidence. One of them has a net moment of 4.0 μB per formula unit, and the values are for another.", "This is the lowest state found from nine collinear starts. The list's distances and energies, per Np, are from rougher runs with fewer k-points, on the structure relaxed from parallel spins. The list leaves out further states, from +34 up.", "The electrons with a U may settle in several states, and this is the lowest that a search found in this cell. A run that starts from free atoms' orbitals, with high parallel spins, ends instead in another metallic state. That lies 34 meV per atom above the lowest state that a search of the orbitals finds, with both on a starting guess that a learned potential had relaxed and DFT hadn't.", "It is a half-metal, with its gap in the minority spin.", "The crystal comes out as a metal with its U, which suits insulators: a U favours moments, and an order of charges or orbitals that would open a gap can be missed."]}}